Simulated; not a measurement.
{"formula": "TaNb6Ge", "space_group": "R-3m", "property": "electric field gradients and quadrupole couplings", "method": {"name": "r²SCAN", "program": "dft", "known_error": "In our tests on 74 crystals, 83 quadrupole couplings of various elements lay typically 10% from the measured ones, and within 25% four times in five, though small ones can be far off."}, "notes": ["The gradients are for atoms at rest. Vzz is the tensor's principal value of largest size. A coupling is the size of eQVzz/h, for the isotope's tabulated quadrupole moment Q (Stone, IAEA, INDC(NDS)-0833, 2021). A site's number counts its element's sites in the structure's order.", "Spin–orbit coupling is left out, which can move the gradients at and beside Ta. In our tests it moved some heavy elements' by next to nothing, and Bi's in Bi₂Se₃ by over half."], "caution": "Some of these results are doubtful; see the notes after them.", "values": {"sites": {"Ta": {"Vzz_1e21_V_per_m2": -1.98, "asymmetry": 0.0, "isotope": "181Ta", "quadrupole_coupling_size_MHz": 152, "highest_NQR_line_MHz": 32.5}, "Nb1": {"Vzz_1e21_V_per_m2": 0.37, "asymmetry": 0.0, "Vzz_axis": "along c (along its bonds to Nb and Ta)", "isotope": "93Nb", "quadrupole_coupling_size_MHz": 2.85, "highest_NQR_line_MHz": 0.475}, "Nb2": {"Vzz_1e21_V_per_m2": -1.18, "asymmetry": 0.0, "Vzz_axis": "along c (towards a neighbouring Nb)", "isotope": "93Nb", "quadrupole_coupling_size_MHz": 9.13, "highest_NQR_line_MHz": 1.52}, "Nb3": {"Vzz_1e21_V_per_m2": 1.34, "asymmetry": 0.0, "Vzz_axis": "along c (along its bonds to Ge and Nb)", "isotope": "93Nb", "quadrupole_coupling_size_MHz": 10.4, "highest_NQR_line_MHz": 1.73}, "Ge": {"Vzz_1e21_V_per_m2": -1.96, "asymmetry": 0.0, "isotope": "73Ge", "quadrupole_coupling_size_MHz": 9.27, "highest_NQR_line_MHz": 1.54}}}, "structure": {"cell": {"a": 4.629, "c": 22.765}, "sites": [["Ta", "3a", 0, 0, 0], ["Nb", "6c", 0, 0, 0.1239], ["Nb", "6c", 0, 0, 0.2469], ["Nb", "6c", 0, 0, 0.376], ["Ge", "3b", 0, 0, 0.5]], "relaxed_in": "r²SCAN", "starting_structure": "a calculated one from the Alexandria database"}, "ground_state": {"method": "r²SCAN", "program": "dft", "energy_above_hull_meV_per_atom": 91, "magnetic_order": "none"}, "notes_on_the_results": {"notes": ["By Löwdin's projections, Nb1's d orbitals hold 4.36 electrons, and dxy + dx²−y² − (dxz + dyz)/2 − dz² is −0.12, with z along the axis of Vzz; Nb2's d orbitals hold 4.42 electrons, and dxy + dx²−y² − (dxz + dyz)/2 − dz² is +0.07, with z along the axis of Vzz; Nb3's d orbitals hold 4.32 electrons, and dxy + dx²−y² − (dxz + dyz)/2 − dz² is +0.16, with z along the axis of Vzz. These counts move charge from anions to cations, so they compare only between sites with like neighbours, and to about 0.03 electron. A positive imbalance makes Vzz more positive, but uneven p orbitals, which aren't counted, often outweigh it.", "At Ta and Ge, a coarser mesh of k-points may change the gradient by up to a quarter, or by 0.04 × 10²¹ V/m² where it is small."]}, "run_times": {"this_property": ["r²SCAN single point with electric field gradients (8 atoms, 2,916 k-points): 13 s on 16 vCPUs (Intel Xeon).", "r²SCAN single point with electric field gradients (8 atoms, 1,372 k-points): 31 s on 4 vCPUs (Intel Xeon).", "r²SCAN single point (8 atoms, 784 k-points): 26 s on 4 vCPUs (Intel Xeon).", "Together these used 7.3 vCPU-minutes."]}}